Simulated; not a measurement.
{"formula": "Ca2Sn2As3", "space_group": "C2/m", "property": "relaxed structure and formation energy", "method": {"name": "r²SCAN+rVV10", "program": "dft"}, "notes": ["A learned potential took the relaxation's first steps, and DFT finished it. No distortion of lower symmetry was looked for, except any that an order of spins or orbitals brings, so the crystal may be unstable against one.", "The values with spin–orbit coupling rest on a further run, with no atom moved. All the others leave it out.", "The hull is built from a list of measured and predicted phases of these elements, in the same method. Most of those were relaxed by a learned potential and then loosely by DFT, which in a few left the potential's cell as it was.", "The states at the Fermi level are averaged over about 0.1 eV.", "A label such as As1 counts that element's sites, in the structure's order.", "Our list of phases has no other structure of this formula, so none was compared."], "values": {"formation_energy_eV_per_atom": -0.741, "energy_above_hull_meV_per_atom": 87, "cohesive_energy_eV_per_atom": 3.68, "band_gap_eV": 0.0, "states_at_fermi_level_per_eV_per_atom": 0.2, "unenhanced_sommerfeld_coefficient_mJ_per_K2_per_mol_of_atoms": 0.46, "density_g_per_cm3": 4.74, "volume_Å3_per_atom": 27.13, "magnetic_order": "none", "formation_energy_with_spin_orbit_eV_per_atom": -0.74, "band_gap_with_spin_orbit_eV": 0.0, "states_at_fermi_level_with_spin_orbit_per_eV_per_atom": 0.2, "dimensions_of_bonding": 3, "is_polar": false, "nearest_neighbours_Å": {"Sn–As": 2.65, "Ca–As": 2.97}, "neighbours": {"Ca": "6 As (5 at 2.97 to 3.12 and 1 at 3.55 Å) [CaAs₆ octahedron, uneven bonds, angles 76 to 104°]", "Sn": "3 As (2 at 2.65 and 1 at 2.72 Å) and 1 Sn at 2.83 Å [SnAs₃, with angles of 102 and 119°]", "As1": "2 Sn at 2.72 Å and 4 Ca at 2.97 Å", "As2": "2 Sn at 2.65 Å (102° apart) and 4 Ca (2 at 3.06, 1 at 3.12 and 1 at 3.55 Å)"}, "shortest_distances_of_other_pairs_Å": {"Ca–Sn": 3.61}, "lowest_mixture_of_other_formulas": [{"formula": "CaSn2As2", "space_group": "R-3m", "share_of_atoms": 0.536, "formation_energy_eV_per_atom": -0.631, "structure_is_by_analogy": true}, {"formula": "Ca5Sn2As6", "space_group": "Pbam", "share_of_atoms": 0.464, "formation_energy_eV_per_atom": -1.055, "structure_is_from": "the Materials Project"}], "energy_above_that_mixture_meV_per_atom": 87}, "structure": {"cell": {"a": 14.919, "b": 4.116, "c": 6.564, "beta": 109.57}, "sites": [["Ca", "4i", 0.3498, 0, 0.8339], ["Sn", "4i", 0.0821, 0, 0.687], ["As", "2a", 0, 0, 0], ["As", "4i", 0.3097, 0, 0.3366]], "relaxed_in": "r²SCAN+rVV10", "before_relaxation": {"source": "a calculated one from the Alexandria database", "space_group": "C2/m", "cell": {"a": 14.959, "b": 4.174, "c": 6.657, "beta": 108.91}, "sites": [["Ca", "4i", 0.3507, 0, 0.836], ["Sn", "4i", 0.0828, 0, 0.6859], ["As", "2a", 0, 0, 0], ["As", "4i", 0.3078, 0, 0.3417]]}}, "notes_on_the_results": {"notes": ["Through its 6 As, Ca shares edges with 7 Ca and 3 Sn, and corners with 4 Ca (Ca–As–Ca 160 to 180°) and 6 Sn. Through its 3 As, Sn shares edges with 3 Ca, and corners with 6 Ca and 3 Sn (Sn–As–Sn 102 to 180°).", "The formation energy is relative to fcc Ca, grey Sn and grey As.", "No moments survive from a start with parallel spins."], "on_the_method": {"known_error": "On compounds with a large volume per atom in our tests, it missed measured formation enthalpies by 0.06 eV per atom and volumes by 1.7% on average. Its competing phases and elements may have used any of our builds. Put on one zero, their energies agreed within 0.13 meV per atom in nine of ten, but about one magnetic run in fifty ended in another state."}}, "run_times": {"relaxation_and_ground_state": ["The learned potential PET-MAD, first guess at the structure, which DFT may not use (7 atoms): 13 s on 4 vCPUs (AMD EPYC).", "r²SCAN+rVV10 single point, 2 runs (7 atoms): 10 s (200 k-points, light settings) and 14 s (48 k-points, spin-polarised) on 4 vCPUs (AMD EPYC).", "r²SCAN+rVV10 single point, 2 runs (7 atoms): 9 s (200 k-points, spin-polarised, light settings) and 10 s (450 k-points) on 16 vCPUs (AMD EPYC).", "r²SCAN+rVV10 relaxation (7 atoms, 200 k-points, 6 steps): 15 s on 16 vCPUs (AMD EPYC).", "r²SCAN+rVV10 single point with band energies (7 atoms, 240 k-points, bands at 366 k-points): 11 s on 16 vCPUs (AMD EPYC).", "r²SCAN+rVV10 single point with density of states (7 atoms, 135 k-points, 1,080-point k-mesh for the density of states): 10 s on 16 vCPUs (AMD EPYC).", "r²SCAN+rVV10+SOC single point with density of states (7 atoms, 135 k-points, 1,080-point k-mesh for the density of states): 42 s on 16 vCPUs (AMD EPYC).", "Together these used 28 vCPU-minutes."]}}